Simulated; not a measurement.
{"material": "amorphous HfZnO₃ on Si", "family": "amorphous insulators on silicon, germanium and other cubic channels", "design": {"channel": "Si", "host": "Hf", "guest": "Zn", "share": 0.5, "nitrogen": 0}, "what": "one cell of amorphous HfZnO₃", "formula": "Hf23Zn23O69", "method": "Quenched from the melt with the learned potential PET-MAD, which also gave the vibrations, and relaxed with its cell in r²SCAN (our DFT code). The gap with vibrations is from one snapshot, so its difference from the gap at rest is noisy. A gap is at Γ. It passes over one filled level for every 20 anions, and up to as many empty ones that are spread over fewer than ten atoms. The optical permittivity is from r²SCAN in VASP.", "check_against_measurements": {"summary": "This method failed its check, against internal photoemission from one group on 12 channels and photoemission from seven groups on silicon. Between channels, a change in the insulator's conduction edge over the channel's valence edge was 0.68 eV off (root mean square), where 0.5 was allowed and predicting no change gives 0.70. A change of insulator was 0.69 eV off for electrons, against 0.64, and 0.87 for holes, against 0.92. Without silica, both were about twice as far off as predicting no change. Against internal photoemission, the conduction edges of insulators other than silica lay 0.5 eV too low on silicon, on average, and 0.5 eV too high on germanium. Barriers for holes were 0.7 eV too high on average, and Al₂O₃'s and HfO₂'s on silicon 0.9 to 2.3 eV too high. Nine of the alloy channels weren't compared, SiGe among them. The channel's gap, which the barrier for electrons subtracts, is unchecked, as are the density, the permittivity and the bonds.", "properties": {}}, "caveats": ["By our own rule, a cell is partly crystallised if its cations' strongest Bragg peak is over half a perfect crystal's. Glassy ones have 0.15 to 0.4 of it, and some lie between.", "The hybrid's gaps of these glasses can miss those of real films by about 2 eV either way. Silica's is 9.9 eV against a measured 8.9 (Afanas'ev and Stesmans, 2000)."], "quench_ps": 15.0, "partly_crystallised": false, "density_g_cm3": 7.662, "optical_permittivity_zz": 3.982, "gap_ev": {"r2scan": 3.252, "hse06": 4.404, "dielectric_dependent_pbe0": 5.154, "dielectric_dependent_pbe0_with_vibrations": 4.992}, "cations": {"Hf": {"anions_around": 6.261, "median_bond_angstrom": 2.107}, "Zn": {"anions_around": 3.957, "median_bond_angstrom": 1.983}}, "largest_force_left_ev_angstrom": 0.043, "structure_from_learned_potential": {"lattice_angstrom": [[11.331, 0.0, 0.0], [0.0, 11.331, 0.0], [0.0, 0.0, 11.331]], "sites_fractional": [["O", 0.4045, 0.076, 0.183], ["O", 0.0459, 0.5912, 0.5091], ["O", 0.3567, 0.6584, 0.1451], ["O", 0.7516, 0.2657, 0.9746], ["Hf", 0.1978, 0.0382, 0.6239], ["O", 0.4703, 0.3541, 0.3222], ["O", 0.8349, 0.6102, 0.6162], ["Hf", 0.3708, 0.755, 0.3028], ["Zn", 0.8297, 0.8412, 0.2117], ["Hf", 0.9294, 0.071, 0.7648], ["O", 0.8885, 0.1456, 0.1733], ["Hf", 0.4722, 0.0509, 0.8597], ["Zn", 0.3557, 0.5194, 0.4904], ["O", 0.4941, 0.2265, 0.8285], ["Hf", 0.9282, 0.2114, 0.5099], ["O", 0.077, 0.3985, 0.2089], ["Hf", 0.9799, 0.5125, 0.6816], ["Zn", 0.3993, 0.2946, 0.9614], ["Hf", 0.2487, 0.5772, 0.7384], ["Hf", 0.1346, 0.7565, 0.5023], ["O", 0.8369, 0.4182, 0.752], ["O", 0.2254, 0.4115, 0.4549], ["O", 0.7251, 0.9725, 0.1871], ["O", 0.3189, 0.1232, 0.9492], ["Zn", 0.0097, 0.9441, 0.0211], ["Zn", 0.6163, 0.7055, 0.1177], ["O", 0.2329, 0.5997, 0.9226], ["O", 0.966, 0.3841, 0.5429], ["O", 0.441, 0.5885, 0.3578], ["O", 0.1074, 0.0872, 0.0274], ["O", 0.3802, 0.7121, 0.7927], ["Hf", 0.2642, 0.0058, 0.0851], ["O", 0.3096, 0.1046, 0.4953], ["Zn", 0.2847, 0.0271, 0.3476], ["Zn", 0.4933, 0.3629, 0.7247], ["O", 0.2435, 0.3511, 0.915], ["Zn", 0.4637, 0.1433, 0.5124], ["Zn", 0.5263, 0.958, 0.131], ["O", 0.4316, 0.8352, 0.4586], ["O", 0.9287, 0.5496, 0.3199], ["O", 0.5341, 0.8151, 0.2294], ["O", 0.5582, 0.2628, 0.5906], ["O", 0.6179, 0.0169, 0.7553], ["O", 0.5621, 0.778, 0.6641], ["Hf", 0.1449, 0.4546, 0.0411], ["Zn", 0.6325, 0.5694, 0.3468], ["O", 0.5682, 0.1426, 0.3801], ["O", 0.0836, 0.668, 0.7265], ["O", 0.5928, 0.5437, 0.1627], ["O", 0.2901, 0.8933, 0.2328], ["Zn", 0.2363, 0.3313, 0.6101], ["Zn", 0.8607, 0.932, 0.5182], ["Zn", 0.0446, 0.8393, 0.7553], ["Zn", 0.0617, 0.6633, 0.929], ["O", 0.8651, 0.0267, 0.9302], ["Zn", 0.7126, 0.492, 0.6564], ["O", 0.1945, 0.8376, 0.0343], ["O", 0.0268, 0.2566, 0.3655], ["O", 0.1418, 0.4447, 0.6998], ["O", 0.8203, 0.1603, 0.6544], ["Hf", 0.6821, 0.378, 0.1218], ["Hf", 0.3413, 0.7394, 0.9853], ["O", 0.5047, 0.3511, 0.0819], ["Hf", 0.0459, 0.2169, 0.1836], ["O", 0.7212, 0.7451, 0.8315], ["O", 0.4021, 0.9128, 0.9828], ["O", 0.995, 0.8779, 0.1927], ["O", 0.9585, 0.8007, 0.4601], ["O", 0.163, 0.0921, 0.2384], ["O", 0.1001, 0.0153, 0.7949], ["O", 0.2854, 0.4219, 0.1324], ["O", 0.2297, 0.1968, 0.7114], ["O", 0.3678, 0.4579, 0.659], ["Hf", 0.1572, 0.1983, 0.8814], ["Hf", 0.5663, 0.6691, 0.8091], ["Hf", 0.6217, 0.3296, 0.4207], ["Zn", 0.4902, 0.21, 0.2224], ["O", 0.9065, 0.0529, 0.4012], ["O", 0.7236, 0.7128, 0.3698], ["Hf", 0.8931, 0.3641, 0.9097], ["Zn", 0.9017, 0.5722, 0.1543], ["O", 0.5204, 0.697, 0.9758], ["Hf", 0.8718, 0.6504, 0.4511], ["O", 0.0637, 0.6147, 0.0993], ["Hf", 0.7383, 0.0883, 0.3286], ["O", 0.6681, 0.2049, 0.1869], ["O", 0.7905, 0.713, 0.1086], ["O", 0.1974, 0.8556, 0.6483], ["Hf", 0.4273, 0.4829, 0.2011], ["Zn", 0.6014, 0.8375, 0.3989], ["O", 0.8248, 0.4613, 0.0526], ["Hf", 0.7542, 0.1036, 0.0477], ["O", 0.2884, 0.6666, 0.5772], ["O", 0.6345, 0.4826, 0.5062], ["Zn", 0.6574, 0.159, 0.6802], ["O", 0.1542, 0.9349, 0.4497], ["O", 0.5884, 0.5019, 0.7751], ["O", 0.9875, 0.2319, 0.8188], ["O", 0.7716, 0.2353, 0.4311], ["Zn", 0.123, 0.7552, 0.185], ["O", 0.0055, 0.503, 0.8845], ["O", 0.3789, 0.9802, 0.7112], ["O", 0.7136, 0.4143, 0.2917], ["Hf", 0.3916, 0.8192, 0.6354], ["Zn", 0.0445, 0.9804, 0.3257], ["Hf", 0.063, 0.4344, 0.3884], ["O", 0.8802, 0.9088, 0.6869], ["O", 0.5937, 0.0448, 0.9967], ["O", 0.0332, 0.0993, 0.5983], ["Zn", 0.827, 0.7571, 0.952], ["O", 0.0432, 0.3043, 0.0166], ["O", 0.1971, 0.7076, 0.3436], ["O", 0.7036, 0.9574, 0.4502], ["O", 0.9804, 0.8096, 0.9154], ["Zn", 0.7089, 0.8786, 0.7228]]}, "structure_after_r2scan": {"lattice_angstrom": [[11.458, 0.132, 0.134], [0.132, 11.401, -0.067], [0.134, -0.067, 11.14]], "sites_fractional": [["O", 0.4004, 0.0765, 0.1863], ["O", 0.046, 0.5903, 0.5076], ["O", 0.3645, 0.6627, 0.1432], ["O", 0.7523, 0.2685, 0.969], ["Hf", 0.1937, 0.0339, 0.6183], ["O", 0.4609, 0.3547, 0.3275], ["O", 0.8328, 0.6043, 0.6142], ["Hf", 0.3735, 0.7578, 0.3016], ["Zn", 0.8374, 0.8514, 0.1969], ["Hf", 0.929, 0.0734, 0.762], ["O", 0.8864, 0.1477, 0.1698], ["Hf", 0.4714, 0.0492, 0.8583], ["Zn", 0.3549, 0.5113, 0.4841], ["O", 0.4949, 0.2234, 0.8258], ["Hf", 0.9221, 0.2153, 0.5107], ["O", 0.0865, 0.3938, 0.2091], ["Hf", 0.9813, 0.515, 0.6837], ["Zn", 0.3976, 0.2937, 0.9615], ["Hf", 0.2498, 0.5754, 0.7361], ["Hf", 0.1347, 0.7534, 0.5053], ["O", 0.8413, 0.4221, 0.7579], ["O", 0.2244, 0.4087, 0.453], ["O", 0.7268, 0.9767, 0.1826], ["O", 0.3167, 0.1247, 0.9493], ["Zn", 0.0099, 0.9484, 0.0188], ["Zn", 0.6181, 0.6999, 0.1191], ["O", 0.2332, 0.6023, 0.923], ["O", 0.9682, 0.3831, 0.5475], ["O", 0.4472, 0.5899, 0.3565], ["O", 0.1068, 0.0872, 0.0264], ["O", 0.3833, 0.706, 0.7912], ["Hf", 0.2631, 0.006, 0.0836], ["O", 0.3109, 0.1002, 0.494], ["Zn", 0.2942, 0.0368, 0.3391], ["Zn", 0.4961, 0.3652, 0.7224], ["O", 0.2439, 0.3498, 0.914], ["Zn", 0.4641, 0.1325, 0.519], ["Zn", 0.5253, 0.9565, 0.13], ["O", 0.4342, 0.8341, 0.4587], ["O", 0.9245, 0.5408, 0.3224], ["O", 0.5373, 0.8161, 0.2291], ["O", 0.5544, 0.2544, 0.5913], ["O", 0.6177, 0.0122, 0.7543], ["O", 0.5632, 0.7773, 0.6633], ["Hf", 0.146, 0.456, 0.043], ["Zn", 0.6221, 0.5715, 0.3827], ["O", 0.5679, 0.1398, 0.3799], ["O", 0.0843, 0.6707, 0.7235], ["O", 0.5842, 0.536, 0.1183], ["O", 0.2925, 0.8945, 0.2327], ["Zn", 0.2366, 0.3285, 0.6089], ["Zn", 0.8617, 0.9319, 0.5156], ["Zn", 0.0483, 0.8416, 0.7596], ["Zn", 0.0641, 0.664, 0.9312], ["O", 0.866, 0.0284, 0.9307], ["Zn", 0.7169, 0.4848, 0.6618], ["O", 0.197, 0.8391, 0.0337], ["O", 0.0207, 0.2578, 0.3633], ["O", 0.1423, 0.4469, 0.6996], ["O", 0.8156, 0.1661, 0.6595], ["Hf", 0.6802, 0.3813, 0.1181], ["Hf", 0.3448, 0.7405, 0.9824], ["O", 0.5012, 0.3364, 0.0865], ["Hf", 0.0424, 0.2148, 0.1818], ["O", 0.7269, 0.7382, 0.8257], ["O", 0.4008, 0.916, 0.9808], ["O", 0.9991, 0.882, 0.1923], ["O", 0.9605, 0.7988, 0.4572], ["O", 0.1604, 0.0919, 0.2398], ["O", 0.0978, 0.0131, 0.7923], ["O", 0.2907, 0.4408, 0.1269], ["O", 0.2255, 0.1934, 0.7074], ["O", 0.3663, 0.4523, 0.6571], ["Hf", 0.1574, 0.1994, 0.8799], ["Hf", 0.5705, 0.6688, 0.8075], ["Hf", 0.6114, 0.325, 0.4208], ["Zn", 0.4883, 0.2098, 0.2194], ["O", 0.9055, 0.0557, 0.4017], ["O", 0.7162, 0.7058, 0.3875], ["Hf", 0.8973, 0.3639, 0.9135], ["Zn", 0.9011, 0.5757, 0.1565], ["O", 0.5247, 0.7154, 0.9727], ["Hf", 0.8725, 0.6523, 0.4508], ["O", 0.0629, 0.6163, 0.1044], ["Hf", 0.7404, 0.0901, 0.3283], ["O", 0.6696, 0.2108, 0.1903], ["O", 0.7912, 0.7145, 0.1111], ["O", 0.2023, 0.8531, 0.6511], ["Hf", 0.4334, 0.4832, 0.1971], ["Zn", 0.6029, 0.8404, 0.4001], ["O", 0.8305, 0.4556, 0.0635], ["Hf", 0.7496, 0.1083, 0.0453], ["O", 0.2903, 0.663, 0.5736], ["O", 0.6215, 0.4691, 0.524], ["Zn", 0.6537, 0.1619, 0.6929], ["O", 0.1511, 0.9325, 0.4558], ["O", 0.5873, 0.4994, 0.7819], ["O", 0.9885, 0.2302, 0.8192], ["O", 0.7693, 0.2421, 0.4262], ["Zn", 0.1256, 0.7567, 0.1849], ["O", 0.0051, 0.5058, 0.888], ["O", 0.3813, 0.9782, 0.7095], ["O", 0.6872, 0.4297, 0.2922], ["Hf", 0.3928, 0.816, 0.6361], ["Zn", 0.0486, 0.9819, 0.3299], ["Hf", 0.0636, 0.4318, 0.3897], ["O", 0.8805, 0.9113, 0.687], ["O", 0.5911, 0.0488, 0.9983], ["O", 0.0313, 0.1045, 0.5963], ["Zn", 0.8279, 0.7549, 0.948], ["O", 0.0467, 0.3054, 0.0154], ["O", 0.2015, 0.7094, 0.3429], ["O", 0.7074, 0.9564, 0.4464], ["O", 0.98, 0.8093, 0.9198], ["Zn", 0.7114, 0.875, 0.722]]}, "run_times": ["r²SCAN and HSE06 on the channel's crystal in our DFT code (8 atoms): 26 s on 16 vCPUs (Intel Xeon).", "melt, quench and vibrations of the glass with PET-MAD, 6 runs (115 atoms): 2,592 to 3,859 s each on 4 vCPUs (AMD EPYC).", "r²SCAN relaxation of the glass in our DFT code, 6 runs (115 atoms): 152 to 586 s each on 16 vCPUs (AMD EPYC, Intel Xeon).", "levels of the glass in our DFT code, once with HSE06 and twice with dielectric-dependent PBE0, 6 runs (115 atoms): 566 to 1,072 s each on 16 vCPUs (AMD EPYC, Intel Xeon).", "melt and quench of the insulator on the channel with PET-MAD, 10 runs (229 atoms): 698 to 1,132 s each on 16 vCPUs (AMD EPYC, Intel Xeon).", "r²SCAN relaxation of the stack in our DFT code, 10 runs (229 atoms): 133 to 486 s each on 16 vCPUs (AMD EPYC, Intel Xeon)."]}